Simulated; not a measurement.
{"formula": "CuFeBr4", "space_group": "C222_1", "property": "effective masses", "method": {"name": "r²SCAN+U+rVV10 without spin–orbit coupling or phonons, as the bare bands' conductivity masses, averaged over each edge's carriers at 300 K", "program": "The DFT code and BoltzTraP2 26.3.1"}, "notes": ["A carrier's mass is the harmonic mean over directions.", "The distance to the next band is the least at one k-point, among the states within 0.1 eV of the edge.", "The moments are held in their order, which a real crystal may have lost at 300 K. Another order, even of nearly the same energy, can halve or double a heavy mass.", "These masses can depend strongly on the U, and with the same U two codes differed by a quarter in one of our tests. Real carriers in such a crystal may hop as small polarons, which are left out.", "Coordinates of k are in the reciprocal axes of the conventional cell.", "The remaining notes are on the crystal's structure and ground state.", "r²SCAN binds monovalent Cu in halides too weakly against divalent Cu and the metal, by 0.3 to 0.5 eV for each Cu atom in our tests against measurement. So it makes the real CuCl, CuBr and CuI unstable, and halides with less Cu too stable.", "In our tests on five chlorides and bromides, the gap in r²SCAN with a U was up to 1.5 eV too narrow.", "r²SCAN+U+rVV10 can choose the wrong magnetic order, or give one to a crystal that really has none."], "caution": "Some of these results are doubtful; see the notes after them.", "values": {"electron_mass_mₑ": 7.4, "electron_masses_by_direction_mₑ": {"along a": 4.4, "along b": 6.6, "along c": 37}, "electron_density_of_states_mass_mₑ": 12, "effective_density_of_conduction_states_at_300_K_per_cm3": 1e+21, "conduction_bottom_at": "near k = (0.93, 0, 0.44)", "distance_to_the_next_conduction_band_of_its_spin_eV": 0.01, "hole_mass_mₑ": 5.1, "hole_masses_by_direction_mₑ": {"along b": 3.5, "along a": 4.6, "along c": 12}, "hole_density_of_states_mass_mₑ": 8.3, "effective_density_of_valence_states_at_300_K_per_cm3": 6e+20, "valence_top_at": "zone-boundary point k = (0.5, 0.5, 0)", "distance_to_the_next_valence_band_of_its_spin_eV": 0.0}, "structure": {"cell": {"a": 9.113, "b": 9.228, "c": 8.084}, "sites": [["Cu", "4a", 0.1571, 0, 0], ["Fe", "4b", 0, 0.345, 0.25], ["Br", "8c", -0.005, 0.2093, 0.0017], ["Br", "8c", 0.2098, 0.4981, 0.2438]], "relaxed_in": "r²SCAN+U+rVV10 (U = 2.5 eV on Fe)", "starting_structure": "a calculated one from the Alexandria database"}, "ground_state": {"method": "r²SCAN+U+rVV10", "program": "dft", "energy_above_hull_meV_per_atom": 87, "magnetic_order": "antiferromagnetic"}, "notes_on_the_results": {"notes": ["The gap of these bands, 1.04 eV, is well under HSE06's, 2.00, but HSE06 can overstate the gaps of such compounds, so either may be the nearer.", "The remaining notes are on the crystal's structure and ground state.", "Another structure of this formula, one from OQMD in space group I-4, lies 14 meV per atom below the crystal."], "on_the_method": {"known_error": "We have no test on magnets or on bands as narrow as its electrons' and holes', whose masses depend strongly on the functional and the U, and whose real carriers often hop as small polarons."}}, "run_times": {"this_property": ["r²SCAN+U+rVV10 single point with band energies, 6 runs (12 atoms, 108 k-points, spin-polarised): from 25 s (bands at 1 k-point) to 3.0 min (bands at 320 k-points) on 16 vCPUs, summing to 7.4 min.", "BoltzTraP2, band interpolation and Boltzmann transport (12 atoms, 22 bands, 553 irreducible k-points): 10 s on 4 vCPUs (AMD EPYC).", "Together these used 2.0 vCPU-hours."]}}